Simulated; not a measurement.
{"film": "amorphous In–Ga–Zn oxide (In:Ga:Zn = 2:1:2)", "defect": "an oxygen vacancy", "method": "Plane-wave PAW DFT in VASP 6.6.1, with the potentials In_d, Ga_d_GW, Zn, O and H, at 450 eV, in a periodic amorphous cell of about 72 metal atoms, made self-consistent at the one k-point (¼, ¼, ¼). Each run begins with a rough one in PBEsol, which in a charged cell gives a BRMIX warning, as it starts from neutral atoms. Every run is a single point at a structure that r²SCAN relaxed in our DFT code, in a cell that a learned potential had quenched. A defect's structure is a minimum from a search about one site. It needn't be the lowest there, nor its charge the stable one. The cell has one defect for about 100 O, and a uniform background cancels any charge. Its O are matched to the perfect film's by the least movement, which also names any vacant site, and a distance from the defect is from the nearest of that site and its H. The O K edge is the absorption of X-rays by one O's 1s electron, in the dipole approximation, as the mean of three polarisations. The cell is made self-consistent, without spin, with a whole 1s electron or half of one taken from that O and from the cell, in the meta-GGA r²SCAN or LAK. With that density held, the empty levels are found at four special k-points. A line's energy is its level, plus the cost in total energy of the whole hole in the same functional, plus one constant for each method, which puts crystalline ZnO's highest peak at 537.6 eV, the median of seven published spectra, which span 1.1 eV. Lines are Gaussians, 1 eV wide at half height, and there are no vibrations or excitations of a second electron. Everything is for 528 to 548 eV. The edge is where the cross-section first reaches 0.25 Mb, the mean energy is weighted by it, and a peak is a maximum that stands out by 3% of the highest. An initial-state shift is the depth of r²SCAN's 1s level with no hole, less the mean in the perfect cell. For that, the levels of the half of the atoms that lie furthest from the defect are aligned with the perfect cell's. The O is the hydroxyl's, or at a vacancy the one within 4 Å whose level the vacancy changes most, up or down. It's compared with the O at the same site of the perfect film. A film's spectrum would be the mean over all its O. The initial-state shifts aren't corrected for the charged defect's periodic images or background. In, Ga and Zn count as bonded to O within 2.65, 2.35 and 2.5 Å, and to H within 2.45, 2.2 and 2.25, and H to O within 1.3.", "film's_making": "The film is modelled by 7 cubic, periodic and stoichiometric cells of 161 atoms, with no surface and no hydrogen of their own. A learned potential cooled each from a melt, at 10 K/ps from 1,900 to 700 K, at no pressure. 1 more of this film's cells was dropped for beginning to crystallise. r²SCAN relaxed the cells to zero pressure, though a cube keeps a shear stress of about 1 GPa, and aged them: it put a vacancy (neutral, and +2) or a proton at each O, or a hydride beside each metal atom, relaxed, undid that and relaxed again, and kept any form that was over 0.04 eV lower with no O–O or metal–metal bond. A wider search can still find lower ones. A sputtered or ALD film isn't made so, and its structure may differ.", "known_errors": "At three sites in r²SCAN with a whole hole, a 3×3×3 mesh in place of the four k-points changed the cross-section by 1% on average, and moved the edge and peaks by at most 0.1 eV, though a faint peak can come or go. No larger cell was tried, and no second code has repeated a spectrum.", "lab_check": "Six measured peaks of crystalline β-Ga₂O₃, In₂O₃ and Mg(OH)₂ were compared with our nearest ones. On the scale that we had fixed beforehand, from the highest peaks of ZnO and MgO, r²SCAN's with a whole hole were 1.0 eV off on average, or 30% of the peaks' spacing, which misses our bar of 15%. That matched different peaks of MgO, so after seeing the spectra we set the scale here on ZnO alone. On it the miss is 0.5 eV (15%) with a whole hole in either functional, which is no fresh test. Half a hole does as well on the oxides, but gives no separate first peak in the hydroxide. The heights weren't checked, and we found no measured spectrum of a film like these or of a defect.", "series": "O K edges: oxygen vacancies in amorphous In–Ga–Zn oxide (In:Ga:Zn = 2:1:2)", "cell": {"name": "cell 2, site 87, from a later search", "atoms_with_no_defect": "In28 Ga14 Zn28 O91", "side_Å": 12.71, "film's_density_g/cm³": 6.03}, "charge": "+2", "metals_about_the_vacant_site_in_the_perfect_film": "In2GaZn", "atoms_within_4_Å_of_the_defect_or_described_below,_by_their_numbers_in_this_cell,_xyz_in_Å": "the vacant site: 0.00 0.00 0.00; O 71: -0.36 1.16 1.65; Ga 35: -0.85 1.88 -0.02; O 102: -2.07 0.67 -0.62; O 87: -0.18 -2.16 -0.81; Zn 60: 1.32 0.21 1.98; In 11: -1.42 -0.81 -1.81; In 15: 1.93 -1.63 -0.98; O 107: 0.37 -0.24 -2.72; O 85: 0.13 -1.39 2.41; O 104: 0.59 2.62 -0.82; O 84: 2.61 -0.62 0.83; Ga 33: -1.46 -0.29 2.62; In 8: -0.93 -2.87 1.04; In 22: 1.38 1.62 -2.52; O 157: -2.42 -1.57 1.60; O 91: 2.82 0.25 -1.70; Zn 44: -3.44 1.15 0.76; O 139: -2.23 2.99 0.63", "about_this_form": ["The film doesn't go back once this defect is undone, so its changes include a lasting rearrangement."], "O": "atom 87", "is": "the most changed O within 4 Å", "neighbours_(and_how_many_O_each_metal_has)": "In at 2.09 Å (4 O), In at 2.12 Å (5 O), Zn at 2.17 Å (4 O), In at 2.18 Å (5 O)", "from_the_defect_Å": 2.32, "in_the_perfect_film": "Zn at 1.93 Å (4 O), In at 2.09 Å (5 O), In at 2.09 Å (5 O), In at 2.41 Å (6 O)", "moved_from_there_Å": 0.5, "initial-state_shift_in_r²SCAN_eV": 0.61, "of_which_the_change_from_the_perfect_film_eV": 0.5, "absorption_in_the_perfect_film": {"cross-section_in_Mb_at_every_0.5_eV_from_528_eV": {"r²SCAN, whole hole": "0.00 0.00 0.00 0.00 0.00 0.02 0.09 0.28 0.60 0.75 0.66 0.62 0.69 0.77 0.76 0.67 0.59 0.58 0.63 0.67 0.70 0.73 0.77 0.76 0.68 0.58 0.52 0.48 0.43 0.39 0.43 0.43 0.38 0.38 0.37 0.35 0.34 0.35 0.36 0.35 0.36", "r²SCAN, half a hole": "0.00 0.00 0.00 0.00 0.01 0.05 0.15 0.38 0.63 0.72 0.73 0.68 0.72 0.80 0.80 0.72 0.67 0.72 0.74 0.72 0.75 0.85 0.97 0.96 0.85 0.73 0.67 0.60 0.50 0.52 0.55 0.49 0.46 0.47 0.45 0.41 0.40 0.40 0.39 0.40 0.42", "LAK, whole hole": "0.00 0.00 0.00 0.00 0.01 0.03 0.11 0.32 0.63 0.72 0.63 0.62 0.71 0.75 0.71 0.63 0.56 0.55 0.60 0.64 0.68 0.72 0.76 0.74 0.65 0.56 0.49 0.46 0.42 0.39 0.43 0.43 0.38 0.36 0.36 0.34 0.33 0.34 0.35 0.34 0.35"}, "peaks_in_eV_(and_Mb)": {"r²SCAN, whole hole": "532.4 (0.75), 534.7 (0.78), 539.2 (0.77), 543.2 (0.45)", "r²SCAN, half a hole": "532.8 (0.74), 534.8 (0.81), 539.2 (0.98), 542.9 (0.55)", "LAK, whole hole": "532.4 (0.73), 534.4 (0.75), 539.2 (0.76), 543.2 (0.44)"}, "edge_eV": {"r²SCAN, whole hole": 531.45, "r²SCAN, half a hole": 531.25, "LAK, whole hole": 531.37}, "mean_energy_eV": {"r²SCAN, whole hole": 538.63, "r²SCAN, half a hole": 538.78, "LAK, whole hole": 538.59}}, "absorption_with_the_defect": {"cross-section_in_Mb_at_every_0.5_eV_from_528_eV": {"r²SCAN, whole hole": "0.00 0.00 0.00 0.00 0.00 0.01 0.04 0.14 0.45 0.93 1.08 0.95 0.94 0.88 0.78 0.71 0.62 0.61 0.64 0.66 0.63 0.57 0.56 0.54 0.47 0.39 0.33 0.32 0.38 0.46 0.45 0.40 0.36 0.36 0.36 0.33 0.32 0.34 0.39 0.45 0.46", "r²SCAN, half a hole": "0.00 0.00 0.00 0.00 0.00 0.03 0.08 0.22 0.53 0.87 1.02 1.04 1.00 0.95 1.00 0.90 0.80 0.78 0.78 0.76 0.72 0.75 0.77 0.70 0.56 0.45 0.40 0.43 0.51 0.54 0.51 0.45 0.42 0.42 0.39 0.36 0.35 0.38 0.44 0.48 0.50", "LAK, whole hole": "0.00 0.00 0.00 0.00 0.00 0.01 0.05 0.17 0.51 0.96 1.05 0.96 0.96 0.84 0.73 0.65 0.57 0.58 0.63 0.64 0.60 0.54 0.52 0.51 0.45 0.38 0.32 0.31 0.37 0.45 0.43 0.38 0.35 0.35 0.36 0.32 0.32 0.34 0.39 0.45 0.46"}, "peaks_in_eV_(and_Mb)": {"r²SCAN, whole hole": "532.9 (1.09), 537.5 (0.66), 542.6 (0.47)", "r²SCAN, half a hole": "533.5 (1.04), 535.0 (1.00), 538.9 (0.77), 542.4 (0.54)", "LAK, whole hole": "532.8 (1.06), 537.4 (0.64), 542.6 (0.46)"}, "edge_eV": {"r²SCAN, whole hole": 531.74, "r²SCAN, half a hole": 531.56, "LAK, whole hole": 531.66}, "mean_energy_eV": {"r²SCAN, whole hole": 538.34, "r²SCAN, half a hole": 538.38, "LAK, whole hole": 538.29}}, "change_from_the_perfect_film_eV": {"edge": {"r²SCAN, whole hole": 0.29, "r²SCAN, half a hole": 0.31, "LAK, whole hole": 0.29}, "mean energy": {"r²SCAN, whole hole": -0.29, "r²SCAN, half a hole": -0.4, "LAK, whole hole": -0.3}}, "run_times": ["r²SCAN ground state, with core levels and field gradients, in VASP, 2 runs (160 to 161 atoms): 639 to 1,186 s each on 16 vCPUs (AMD EPYC, Intel Xeon).", "r²SCAN single point with a core hole, and its absorption at that density, in VASP, 2 runs (160 to 161 atoms): 1,697 to 1,725 s each on 16 vCPUs (AMD EPYC, Intel Xeon).", "r²SCAN single point with half a core hole, and its absorption at that density, in VASP, 2 runs (160 to 161 atoms): 1,731 to 3,502 s each on 16 vCPUs (AMD EPYC).", "LAK single point with a core hole, and its absorption at that density, in VASP, 2 runs (160 to 161 atoms): 1,861 to 2,813 s each on 16 vCPUs (AMD EPYC).", "LAK ground state, with core levels and field gradients, in VASP, 2 runs (160 to 161 atoms): 600 to 703 s each on 16 vCPUs (AMD EPYC, Intel Xeon)."]}